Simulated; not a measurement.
{"material": "amorphous SiO₂/largely crystalline HfO₂ with an oxide layer of 75% V and 25% Dy", "family": "dipole layers between amorphous silica and largely crystalline hafnia", "design": {"dopant": "V", "codopant": "Dy", "share": 25}, "added_cations_1e14_per_cm2": {"Dy": 1.81, "V": 5.44}, "method": "Learned potentials made this structure. NEP89 quenched the two films, and PET-MAD relaxed them, and then, with every mass set to 25 u, melted the middle of the stack at 5000 K, held it at 3200 K for 4.5 ps, cooled it to 1400 K in 9 ps and then to 100 K, and relaxed it. r²SCAN in our DFT code at 500 eV (PAW, Γ point, dipole correction) then relaxed it for up to 12 steps, towards 0.12 eV/Å. Atoms tagged 0 stayed where the potentials put them, and those tagged 2 moved as one body. The undoped stacks' and crystalline oxides' values were calculated beforehand in our DFT code, with the same PAW files. A threshold shift is the vacuum step of a blank, which is the same stack with a layer of HfO₂, less this stack's. The learned potential is poor for open 4f shells, so it melted Y in place of Dy, and only the DFT relaxation tells the two apart. There Dy is trivalent, with its 4f electrons held in the core, so their levels are left out of the gap.", "check_against_measurements": "This method missed its check: for six elements, differences between mean shifts were 0.32 V off, where 0.25 was allowed and predicting no change gives 0.44. That supports a large change's direction, and not its size. The other quantities are unchecked. Measured with Dy alone, in other stacks: about −0.25 V from a 1 nm cap, of which an unknown share reached the interface (Van Elshocht et al., Journal of Vacuum Science and Technology B 27, 209, 2009). No measured shift was compared for V.", "limits": "There is no silicon channel, gate metal or fixed charge, and the layer was put at the interface by hand. The potentials have no explicit long-range electrostatics. PET-MAD's energies favour large dipoles more than r²SCAN's do, so it probably exaggerates differences between layers. The slab's free faces can set its gap. The melt's height is fixed by an assumed volume for each oxide, which the added thickness mostly repeats.", "note": "This is one small glass. Its step scatters from glass to glass by 0.6 to 1.2 V, depending on the layer, so only the mean of many is a prediction. A state's shares are as our DFT code divides it among the atoms, and another division would give other shares.", "caution": "Some of these results are doubtful; see the notes after them.", "zero_of_the_shifts": "The blank only adds HfO₂ to HfO₂, which should shift nothing, yet its vacuum step lies 0.26 ± 0.05 V from that of the stack with no layer, for an unknown cause. So the zero of these shifts is unsure by about that much, and those from the blank were mostly more negative than the measured ones. This layer's mean shift is negative from the blank and positive from the stack with no layer, so the calculation doesn't show which way it moves a threshold.", "threshold_shift_of_all_cells_V": {"mean": -0.246, "standard_error": 0.07, "cells": 124, "mean_from_the_stack_with_no_layer": 0.017}, "r2SCAN": {"vacuum_step_hafnia_less_silica_eV": -1.559, "slab_gap_eV": 2.251, "highest_filled_state_shares": {"O": 0.93, "Si": 0.0, "Hf": 0.07, "Dy": 0.0, "V": 0.0}, "lowest_empty_state_shares": {"O": 0.26, "Si": 0.0, "Hf": 0.02, "Dy": 0.01, "V": 0.71}, "threshold_shift_V": -0.064, "largest_force_left_eV_per_angstrom": 0.08, "dopants": {"Dy": {"effective_coordination_number": 5.37, "oxygen_bond_angstrom": 2.258, "share_of_its_oxygens_on_Si": 0.17, "share_of_its_oxygens_on_Hf": 0.5}, "V": {"effective_coordination_number": 3.97, "oxygen_bond_angstrom": 1.725, "share_of_its_oxygens_on_Si": 0.09, "share_of_its_oxygens_on_Hf": 0.59}}, "Si_O_Si_bridges": 46, "oxygens_on_one_Si": 4, "O_O_bonds": 0}, "structure_from_the_learned_potentials": {"cell_angstrom": [10.5, 10.5, 30.0], "elements": "O Si O Si O O O Si Si Si Si O O O O O O O Si O O O O O O O O Si Si O O O Si Si Si Si O O O O O Si O Si Si O O Si O O O Si Si Si O O Si O O O O O O O O O O Si Si O O Si O O O O Hf O Hf O Hf O O O O O O O Hf O O O O Hf O Hf Hf Hf Hf Hf O O O O O O O O Hf Hf O O O O O O O O Hf Hf O O Hf O Hf O O Hf O Hf O Hf O O Hf O Hf O Hf Hf O Hf O O O Dy O Dy O V V V O O O O O V O O O O V V O O O O O O", "tags": "11100011011101111000110011011101001011001111000111100000000100000100000112211211111112122112122122112222121111211122211212222222211211212212112211111111111111111111111111", "positions_angstrom": [[0.266, 2.095, 11.06], [4.74, 0.447, 12.936], [6.788, 2.49, 9.982], [8.991, 2.382, 6.429], [5.299, 9.043, 7.328], [9.316, 6.219, 5.343], [4.1, 9.727, 12.06], [9.439, 1.198, 11.282], [4.609, 7.704, 7.911], [1.693, 2.948, 11.044], [6.786, 2.469, 11.594], [2.118, 9.882, 10.161], [9.418, 9.768, 7.69], [9.92, 2.095, 17.656], [7.052, 5.362, 9.792], [1.873, 3.526, 12.533], [4.028, 5.408, 9.705], [3.86, 3.095, 8.216], [1.38, 1.75, 6.788], [6.755, 5.609, 5.335], [3.592, 1.16, 13.732], [4.801, 7.829, 9.494], [10.026, 8.776, 5.342], [5.055, 3.831, 6.076], [6.45, 3.979, 12.051], [8.835, 0.866, 9.821], [8.08, 2.36, 7.783], [4.263, 6.752, 10.57], [9.433, 6.088, 11.519], [7.911, 6.198, 12.048], [10.437, 7.407, 7.541], [2.991, 7.491, 11.218], [5.292, 5.45, 6.009], [2.692, 6.386, 6.36], [2.608, 0.768, 9.474], [8.342, 5.941, 8.969], [5.359, 6.344, 11.668], [9.638, 5.827, 9.921], [0.071, 2.704, 6.701], [8.96, 0.892, 5.724], [1.924, 4.005, 9.804], [2.731, 9.091, 11.457], [10.072, 7.428, 12.114], [10.48, 8.906, 11.576], [9.948, 10.167, 6.192], [8.339, 5.241, 7.528], [8.464, 3.611, 5.51], [7.59, 1.482, 9.016], [9.654, 10.247, 11.989], [1.398, 9.121, 12.363], [5.641, 1.441, 12.037], [4.161, 2.634, 6.694], [5.199, 0.071, 7.843], [8.218, 5.172, 5.909], [0.951, 0.298, 6.19], [2.693, 2.35, 6.022], [10.4, 7.28, 5.91], [2.547, 5.174, 7.453], [3.906, 0.121, 8.821], [10.308, 8.726, 9.952], [8.208, 7.57, 8.809], [5.4, 6.366, 7.376], [3.919, 6.022, 5.326], [6.625, 0.3, 8.551], [1.715, 1.569, 8.351], [2.824, 1.799, 10.703], [4.995, 1.237, 6.717], [9.597, 8.398, 8.54], [3.162, 4.442, 8.781], [3.12, 7.67, 7.254], [1.366, 6.71, 5.508], [6.664, 5.438, 11.38], [4.31, 2.038, 18.619], [1.904, 9.78, 24.67], [1.905, 6.282, 24.674], [0.537, 2.958, 21.056], [4.734, 4.458, 20.456], [1.902, 2.78, 24.671], [6.28, 7.92, 20.319], [0.631, 6.443, 21.062], [3.939, 1.211, 20.585], [5.632, 6.198, 21.118], [4.635, 4.745, 18.372], [2.156, 6.78, 16.751], [3.061, 9.987, 20.745], [4.309, 4.533, 22.661], [8.053, 1.211, 15.392], [9.559, 4.538, 22.66], [3.055, 8.031, 24.246], [5.621, 10.201, 20.882], [7.769, 9.212, 20.784], [9.562, 8.03, 22.661], [3.098, 3.21, 20.623], [3.051, 1.031, 24.243], [6.83, 1.033, 22.857], [1.381, 4.632, 20.317], [0.469, 9.78, 23.141], [5.72, 6.282, 23.145], [2.461, 8.174, 20.755], [9.52, 8.308, 20.471], [9.556, 1.037, 22.658], [1.584, 4.533, 22.856], [9.595, 9.784, 24.609], [9.593, 2.785, 24.61], [6.889, 1.448, 18.7], [9.597, 6.282, 24.616], [8.521, 2.517, 20.599], [9.816, 7.771, 18.551], [10.215, 1.783, 19.55], [8.434, 4.603, 20.685], [6.834, 4.534, 22.855], [0.667, 9.268, 21.032], [0.157, 2.659, 14.485], [4.441, 7.935, 19.44], [4.305, 1.032, 22.66], [7.156, 6.282, 24.674], [4.346, 9.783, 24.618], [3.095, 5.859, 20.244], [7.431, 0.779, 20.463], [8.301, 1.033, 24.242], [10.437, 4.543, 16.545], [4.346, 6.28, 24.614], [8.305, 8.031, 24.245], [1.589, 8.032, 22.855], [3.052, 4.53, 24.245], [7.153, 2.784, 24.672], [6.836, 8.031, 22.856], [5.716, 2.783, 23.144], [7.155, 9.781, 24.671], [9.177, 2.811, 16.052], [1.787, 1.368, 19.177], [5.717, 9.781, 23.145], [6.79, 4.306, 19.554], [5.631, 1.921, 16.156], [0.466, 2.783, 23.141], [7.703, 3.901, 16.943], [8.303, 4.533, 24.244], [1.58, 1.032, 22.854], [6.152, 3.099, 17.973], [0.468, 6.283, 23.145], [5.579, 2.575, 21.064], [3.606, 6.544, 18.234], [4.311, 8.038, 22.663], [4.343, 2.782, 24.613], [9.973, 4.622, 11.986], [8.836, 5.97, 17.507], [4.86, 7.235, 16.733], [2.413, 2.643, 14.465], [1.891, 4.099, 18.411], [10.226, 4.185, 13.633], [0.737, 8.024, 17.438], [1.169, 5.532, 15.849], [6.986, 7.533, 18.434], [1.933, 7.804, 18.872], [10.344, 7.032, 16.232], [7.463, 7.072, 15.957], [8.773, 4.295, 14.382], [6.395, 7.931, 16.852], [2.516, 4.598, 15.56], [0.837, 9.517, 16.943], [0.622, 5.579, 14.157], [5.856, 10.451, 14.073], [2.615, 2.497, 18.198], [6.476, 0.606, 15.567], [9.294, 0.108, 19.731], [8.278, 2.014, 12.111], [9.856, 4.725, 19.354], [8.176, 6.647, 20.599], [6.43, 9.704, 16.63], [2.42, 2.062, 16.631]]}, "structure_after_r2SCAN": {"cell_angstrom": [10.5, 10.5, 30.0], "elements": "O Si O Si O O O Si Si Si Si O O O O O O O Si O O O O O O O O Si Si O O O Si Si Si Si O O O O O Si O Si Si O O Si O O O Si Si Si O O Si O O O O O O O O O O Si Si O O Si O O O O Hf O Hf O Hf O O O O O O O Hf O O O O Hf O Hf Hf Hf Hf Hf O O O O O O O O Hf Hf O O O O O O O O Hf Hf O O Hf O Hf O O Hf O Hf O Hf O O Hf O Hf O Hf Hf O Hf O O O Dy O Dy O V V V O O O O O V O O O O V V O O O O O O", "tags": "11100011011101111000110011011101001011001111000111100000000100000100000112211211111112122112122122112222121111211122211212222222211211212212112211111111111111111111111111", "positions_angstrom": [[0.295, 2.16, 11.098], [4.812, 0.378, 13.074], [6.745, 2.436, 9.995], [8.991, 2.382, 6.429], [5.299, 9.043, 7.328], [9.316, 6.219, 5.343], [4.074, 9.705, 12.198], [9.469, 1.258, 11.277], [4.609, 7.704, 7.911], [1.747, 2.969, 11.089], [6.767, 2.419, 11.607], [2.14, 9.917, 10.231], [9.418, 9.768, 7.69], [10.052, 1.881, 17.75], [7.04, 5.363, 9.792], [1.976, 3.495, 12.591], [4.036, 5.42, 9.689], [3.86, 3.095, 8.216], [1.38, 1.75, 6.788], [6.755, 5.609, 5.335], [3.722, 1.168, 13.884], [4.806, 7.834, 9.494], [10.026, 8.776, 5.342], [5.055, 3.831, 6.076], [6.33, 3.918, 12.022], [8.867, 0.921, 9.815], [8.08, 2.36, 7.783], [4.268, 6.756, 10.566], [9.405, 6.075, 11.591], [7.889, 6.028, 12.127], [10.437, 7.407, 7.541], [3.008, 7.5, 11.229], [5.292, 5.45, 6.009], [2.692, 6.386, 6.36], [2.62, 0.783, 9.486], [8.342, 5.941, 8.969], [5.363, 6.337, 11.662], [9.59, 5.782, 9.991], [0.071, 2.704, 6.701], [8.96, 0.892, 5.724], [1.945, 4.023, 9.837], [2.73, 9.088, 11.515], [9.908, 7.498, 12.125], [10.449, 8.922, 11.571], [9.948, 10.167, 6.192], [8.339, 5.241, 7.528], [8.464, 3.611, 5.51], [7.591, 1.48, 9.015], [9.689, 10.303, 11.971], [1.366, 9.052, 12.376], [5.73, 1.314, 12.124], [4.161, 2.634, 6.694], [5.199, 0.071, 7.843], [8.218, 5.172, 5.909], [0.951, 0.298, 6.19], [2.693, 2.35, 6.022], [10.4, 7.28, 5.91], [2.547, 5.174, 7.453], [3.906, 0.121, 8.821], [10.327, 8.722, 9.944], [8.208, 7.57, 8.809], [5.4, 6.366, 7.376], [3.919, 6.022, 5.326], [6.625, 0.3, 8.551], [1.715, 1.569, 8.351], [2.86, 1.82, 10.701], [4.995, 1.237, 6.717], [9.597, 8.398, 8.54], [3.162, 4.442, 8.781], [3.12, 7.67, 7.254], [1.366, 6.71, 5.508], [6.631, 5.376, 11.375], [4.477, 1.842, 18.923], [2.167, 9.512, 25.053], [2.168, 6.014, 25.057], [0.799, 2.682, 21.417], [5.013, 4.268, 20.832], [2.165, 2.512, 25.053], [6.591, 7.743, 20.746], [0.769, 6.09, 21.435], [4.232, 1.098, 20.941], [5.914, 5.963, 21.498], [4.88, 4.542, 18.752], [2.365, 6.535, 17.16], [3.332, 9.876, 21.015], [4.572, 4.265, 23.043], [8.214, 1.051, 15.44], [9.822, 4.27, 23.042], [3.318, 7.763, 24.628], [5.999, 9.79, 21.343], [8.248, 8.927, 21.069], [9.825, 7.762, 23.044], [3.348, 2.954, 21.027], [3.314, 0.763, 24.626], [7.093, 0.765, 23.24], [1.668, 4.336, 20.713], [0.732, 9.512, 23.524], [5.983, 6.014, 23.528], [2.824, 8.05, 21.13], [9.888, 7.817, 20.888], [9.818, 0.769, 23.041], [1.847, 4.265, 23.239], [9.858, 9.516, 24.992], [9.856, 2.517, 24.993], [7.063, 1.225, 19.166], [9.86, 6.014, 24.999], [8.712, 2.296, 21.092], [10.076, 7.399, 18.931], [10.354, 1.832, 19.717], [8.644, 4.314, 21.097], [7.097, 4.266, 23.237], [0.936, 8.981, 21.402], [0.267, 2.626, 14.576], [4.687, 7.69, 19.909], [4.568, 0.764, 23.043], [7.419, 6.014, 25.056], [4.609, 9.515, 25.001], [3.346, 5.6, 20.662], [7.803, 0.494, 20.862], [8.564, 0.765, 24.625], [10.644, 4.325, 16.795], [4.609, 6.012, 24.996], [8.568, 7.763, 24.627], [1.852, 7.764, 23.237], [3.314, 4.262, 24.627], [7.416, 2.516, 25.054], [7.099, 7.763, 23.239], [5.979, 2.515, 23.527], [7.418, 9.513, 25.054], [9.321, 2.626, 16.184], [1.85, 1.256, 19.276], [5.98, 9.513, 23.528], [7.027, 4.043, 19.903], [5.888, 1.604, 16.507], [0.729, 2.515, 23.524], [7.891, 3.64, 17.228], [8.566, 4.265, 24.627], [1.843, 0.764, 23.236], [6.375, 2.826, 18.328], [0.731, 6.015, 23.527], [5.824, 2.356, 21.451], [3.841, 6.322, 18.646], [4.574, 7.77, 23.046], [4.606, 2.514, 24.996], [10.13, 4.747, 12.177], [9.067, 5.663, 17.829], [5.07, 7.109, 17.187], [2.507, 2.658, 14.552], [2.157, 3.931, 18.765], [10.331, 4.208, 13.813], [0.987, 7.755, 17.841], [1.355, 5.378, 16.148], [7.215, 7.491, 18.806], [2.188, 7.57, 19.293], [10.572, 6.821, 16.586], [7.642, 6.685, 16.392], [8.907, 4.296, 14.615], [6.646, 7.718, 17.199], [2.725, 4.498, 15.778], [1.069, 9.25, 17.363], [0.793, 5.503, 14.439], [5.913, 10.344, 14.211], [2.808, 2.317, 18.386], [6.673, 0.379, 15.7], [9.548, 0.14, 19.952], [8.301, 2.076, 12.094], [10.037, 4.255, 19.688], [8.406, 6.338, 20.967], [6.774, 9.43, 16.689], [2.651, 2.013, 16.782]]}, "notes_on_the_results": {"known_limit": "Where our DFT code holds a lanthanide's 4f shell in the core, it uses pslibrary's PAW files with an added f projector. That projector was set by agreement with VASP, so a repeat in VASP isn't wholly independent. "}, "run_times": ["melt and quench of 2 cells with the learned potential PET-MAD, 64 runs (170 atoms): 2,067 to 5,485 s each on 4 vCPUs (AMD EPYC, Intel Xeon).", "r²SCAN relaxation in our DFT code, 127 runs (170 atoms): 118 to 1,572 s each on 16 vCPUs (AMD EPYC, Intel Xeon).", "HSE06 single point in our DFT code, 4 runs (170 atoms): 917 to 1,765 s each on 16 vCPUs (AMD EPYC, Intel Xeon)."]}